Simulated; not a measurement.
{"formula": "CaV2O6", "space_group": "C2/m", "property": "point defect", "of": {"defect": "Cl on O's site", "site": ["O", "4i", 0.0902, 0, 0.7284]}, "method": {"name": "HSE06 supercell at one k-point, with the atoms held where r²SCAN left them after a search in PBEsol, and corrected for its size", "program": "VASP 6.6.1, with our DFT code for the band gap and the permittivities, and pydefect 0.10.1 for the correction", "known_error": "Twenty donors' levels were 0.13 eV from measured ones on average, but the eight deeper than 0.1 eV were 0.3 off and the worst 1.2."}, "notes": ["Charges from +1 to −1 were calculated, in a supercell of 54 atoms whose images lie 9.5 Å apart. There, at one mean-value k-point, away from Γ, VASP relaxed nine defect structures with PBEsol, and then, with r²SCAN, the best at each charge that the defect held. A relaxation stops, often at its first step in the second functional, once it is predicted to gain under 4 meV more in the first or 8 meV in the second, and that gain is counted. One that runs out of steps may have up to 50 meV left. The size correction (after Kumagai and Oba) uses a static permittivity of 7.4 to 17.5 by axis. Of three sites it is on the one that is lowest at a charge of +1, by 0.28 and 1.67 eV in PBEsol. Its other charges were started only there, and on another site its levels may differ.", "Only the nearest neighbours are listed, so longer bonds may be left out.", "In such a compound of V, HSE06's gap may be too wide as well as too narrow, and the levels' depths err with it.", "The remaining notes are on the crystal's structure and ground state.", "In our tests on thirteen oxides of pentavalent V, the gap in r²SCAN was from 13% narrower than the measured one to 30% wider, and more often wider."], "caution": "Some of these results are doubtful; see the notes after them.", "structure": {"cell": {"a": 10.114, "b": 3.636, "c": 7.131, "beta": 103.5}, "sites": [["Ca", "2a", 0, 0, 0], ["V", "4i", 0.2362, 0, 0.6712], ["O", "4i", 0.0902, 0, 0.7284], ["O", "4i", 0.246, 0, 0.3964], ["O", "4i", 0.3601, 0, 0.874]], "relaxed_in": "r²SCAN", "starting_structure": "a calculated one from the Materials Project"}, "values": {"host_band_gap_eV": 4.51, "stable_charges": [1, 0], "transition_levels": [{"charges": "+1/0", "above_valence_band_eV": 2.19, "below_conduction_band_eV": 2.31}]}, "ground_state": {"method": "r²SCAN", "program": "our DFT code", "energy_above_hull_meV_per_atom": 0, "magnetic_order": "none"}, "notes_on_the_results": {"notes": ["VASP then ran HSE06 on three of the defect's structures and on the perfect cell, with the atoms held. Those are the states that were stable in r²SCAN or might become so, and the hybrid hasn't tested any other charge. The valence-band top is the perfect cell's highest level, moved by r²SCAN's step from its k-point to the true top, and the gap of 4.5 eV is HSE06's by our DFT code.", "As the Fermi level rises through the gap, the defect's charge goes from +1 to 0. (+1/0) lies 2.19 eV above the valence-band top and 2.31 eV below the conduction-band bottom. No negative state was found to be stable in the gap.", "Counting from the valence-band top, the study from r²SCAN's energies, in the same gap, has (+1/0) at 2.59 eV; (0/−1) at 4.39 eV.", "At a charge of +1, it has 1 V at 2.15 Å and 1 Ca at 2.77 Å, where O had 1 V at 1.62 Å and 1 Ca at 2.33 Å, and lies 0.4 Å off the site. At a charge of 0, with one unpaired electron and 87% of the atoms' spin on one V, it has 1 V at 2.24 Å and 1 Ca at 2.70 Å, where O had 1 V at 1.62 Å and 1 Ca at 2.33 Å, and lies 0.4 Å off the site.", "At a charge of +1, HSE06 leaves a force of 1.1 eV/Å, net of any in the perfect cell, on an atom, so that state might gain up to some tenths of an eV by relaxing.", "The remaining notes are on the crystal's structure and ground state.", "Only estimates put some other structures of this formula higher, so one may still be lower. They rest partly on stored DFT results in our DFT code's r²SCAN and our DFT code's r²SCAN+rVV10, shifted by a fit to the scale of our DFT code's r²SCAN, and partly on a structure that a learned potential relaxed, and DFT didn't."]}, "run_times": {"this_property": ["Our DFT code, r²SCAN single point (9 atoms, 100 k-points): 4 s on 4 vCPUs (AMD EPYC 9R45).", "Our DFT code, HSE06 single point with band energies (9 atoms, 50 k-points, bands at 4 k-points): 35 s on 16 vCPUs (AMD EPYC).", "Our DFT code, r²SCAN single point with band energies (9 atoms, 162 k-points, bands at 4 k-points): 9 s on 4 vCPUs (AMD EPYC).", "Our DFT code, r²SCAN DFPT Γ-point phonons, permittivity and Born charges with their ground state (9 atoms, 100 k-points, 100-point k-mesh for the density and further k-points of its own for the field's response): 62 s on 4 vCPUs (Intel Xeon Platinum 8488C).", "pydefect, finite-size charge corrections, 11 runs: 2 to 4 s each on 4 vCPUs (AMD EPYC), summing to 28 s.", "Its runs, timed or not, include those on the perfect crystal, and the semilocal search for the defect's structures."]}}